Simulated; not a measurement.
{"formula": "HfZrNb2Ge2", "space_group": "I4mm", "property": "plasma frequency and Fermi velocity", "method": {"name": "r²SCAN", "program": "The DFT code and BoltzTraP2 26.3.1", "known_error": "In our tests on 28 metals, its plasma frequencies missed the measured ones by 13% in the median and were mostly too high, most of all in the magnets Fe and FeSn, at 1.7 and 2.6 times the measured."}, "notes": ["BoltzTraP2 interpolated the bands from 525 irreducible k-points. The sums over the Fermi surface are at 300 K, without spin–orbit coupling. The plasma frequency is Drude's, unscreened. All electrons are taken to have one mean free path λ, which isn't calculated. Correlations that make electrons heavier are left out."], "structure": {"cell": {"a": 3.856, "c": 14.871}, "sites": [["Hf", "2a", 0, 0, 0], ["Zr", "2a", 0, 0, 0.3538], ["Nb", "4b", 0, 0.5, 0.1762], ["Ge", "2a", 0, 0, 0.541], ["Ge", "2a", 0, 0, 0.8123]], "relaxed_in": "r²SCAN", "starting_structure": "a calculated one from the Open Quantum Materials Database"}, "values": {"plasma_frequency_eV": 4.51, "rms_fermi_velocity_1e5_m_per_s": 5.59, "resistivity_times_mean_free_path_1e-16_ohm_m2": 14.4, "lowest_plasma_frequency_eV": 3.76, "highest_plasma_frequency_eV": 4.85, "resistivity_times_mean_free_path_along_best_axis_1e-16_ohm_m2": 12.9, "resistivity_times_mean_free_path_along_worst_axis_1e-16_ohm_m2": 18.7}, "ground_state": {"method": "r²SCAN", "program": "dft", "energy_above_hull_meV_per_atom": 5, "magnetic_order": "none"}, "notes_on_the_results": {"notes": ["The plasma frequency is 4.85 eV in the ab plane and 3.76 along c, with a root mean square of 4.51. On their own k-mesh, these sums have 0.46 states per eV and atom at the Fermi level.", "The resistivity times λ is 12.9 × 10⁻¹⁶ Ω m² in the ab plane and 18.7 along c, with a harmonic mean of 14.4."]}, "run_times": {"this_property": ["r²SCAN single point with band energies, 4 runs (6 atoms, 400 k-points): from 17 s (bands at 87 k-points) to 43 s (bands at 320 k-points) on 4 vCPUs (AMD EPYC), summing to 1.9 min.", "r²SCAN single point with band energies (6 atoms, 400 k-points, bands at 525 k-points): 11 s on 16 vCPUs (AMD EPYC).", "BoltzTraP2, band interpolation and Boltzmann transport, 3 runs (6 atoms, 4 bands): from 6 s (87 irreducible k-points) to 7 s (525 irreducible k-points) on 4 vCPUs (AMD EPYC), summing to 19 s.", "Together these used 12 vCPU-minutes."]}}